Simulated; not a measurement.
{"formula": "Be2Ge2AsP3", "space_group": "C2", "property": "point defect", "of": {"defect": "Al on Be's site"}, "method": {"name": "HSE06 supercell at one k-point, with the atoms held where r²SCAN left them after a search in PBEsol, and corrected for its size", "program": "VASP 6.6.1, with our DFT code for the band gap and the permittivities, and pydefect 0.10.1 for the correction", "known_error": "Twenty donors' levels were 0.13 eV from measured ones on average, but the eight deeper than 0.1 eV were 0.3 off and the worst 1.2."}, "notes": ["Charges from +1 to −1 were calculated, in a supercell of 48 atoms whose images lie 9.8 Å apart. There, at one mean-value k-point, away from Γ, VASP relaxed ten defect structures with PBEsol, and then, with r²SCAN, the best at each charge that the defect held. A relaxation stops, often at its first step in the second functional, once it is predicted to gain under 4 meV more in the first or 8 meV in the second, and that gain is counted. One that runs out of steps may have up to 50 meV left. The size correction (after Kumagai and Oba) uses a static permittivity of 11.0 to 11.3 by axis.", "Only the nearest neighbours are listed, so longer bonds may be left out.", "A shallow level's depth isn't the hybrid's own, since the model takes its mass and permittivity from the study in r²SCAN."], "caution": "Some of these results are doubtful; see the notes after them.", "values": {"host_band_gap_eV": 1.48, "stable_charges": [1, 0], "transition_levels": [{"charges": "+1/0", "above_valence_band_eV": 1.44, "below_conduction_band_eV": 0.04, "kind": "shallow donor"}]}, "structure": {"cell": {"a": 11.739, "b": 5.235, "c": 5.241, "beta": 116.47}, "sites": [["Be", "4c", 0.1283, 0, 0.87], ["Ge", "4c", 0.1265, 0.513, 0.3815], ["As", "2a", 0, 0.2265, 0], ["P", "2b", 0, 0.7838, 0.5], ["P", "4c", 0.2499, 0.2571, 0.7739]], "relaxed_in": "r²SCAN", "starting_structure": "a calculated one from the Open Quantum Materials Database"}, "ground_state": {"method": "r²SCAN", "program": "our DFT code", "energy_above_hull_meV_per_atom": 4, "magnetic_order": "none"}, "notes_on_the_results": {"notes": ["VASP then ran HSE06 on two of the defect's structures and on the perfect cell, with the atoms held. Those are the states that were stable in r²SCAN or might become so, and the hybrid hasn't tested any other charge. The valence-band top is the perfect cell's highest level, moved by r²SCAN's step from its k-point to the true top, and the gap of 1.5 eV is HSE06's by our DFT code.", "As the Fermi level rises through the gap, the defect's charge goes from +1 to 0. (+1/0) is shallow: no deeper state of its electron was found, and a hydrogen-like model with a calculated band mass of 0.38 free-electron masses binds it by roughly 0.042 eV. No negative state was found to be stable in the gap.", "Counting from the valence-band top, the study from r²SCAN's energies, in the same gap, has (+1/0) shallow, about 0.042 eV from the conduction-band bottom by a hydrogen-like model.", "At a charge of +1, it has 3 P at 2.33 Å and 1 As at 2.39 Å, where Be had 3 P at 2.18 Å and 1 As at 2.25 Å.", "In HSE06 some of the charge is in a band at a charge of 0, so that state is left out.", "At a charge of −1 the extra electrons spread widely from each of the search's usual starting structures that settled in PBEsol, whose conduction band lies too low. So four distorted starting structures were relaxed again at a k-point where that band lies 0.46 eV higher. None gave a settled structure with those electrons localised in the gap. A DX centre isn't ruled out.", "These further numbers aren't settled. A state at a charge of 0 isn't counted, since some of the charge is in a band. If it is counted, then by HSE06's own states, at +1 and 0, (+1/0) lies 0.22 eV inside the conduction band. The energy of so spread an electron depends on the cell. At its one k-point, the perfect crystal's lowest empty level lies 0.62 eV above the conduction-band bottom, and the electron gains up to 0.15 eV by exchange with itself.", "The remaining notes are on the crystal's structure and ground state.", "At its size, the gap in r²SCAN is typically 20 to 40% too narrow, by our tests, and can be under half the real one."]}, "run_times": {"this_property": ["Our DFT code, r²SCAN single point, 2 runs (8 atoms): 6 s (72 k-points) and 11 s (245 k-points) on 4 vCPUs (AMD EPYC).", "Our DFT code, HSE06 single point with band energies (8 atoms, 5×5×5 k-mesh, bands at 3 k-points): 60 s on 16 vCPUs (AMD EPYC).", "Our DFT code, r²SCAN single point with band energies (8 atoms, 128 k-points, bands at 4 k-points): 6 s on 4 vCPUs (AMD EPYC 9R45).", "Our DFT code, r²SCAN DFPT Γ-point phonons, permittivity and Born charges with their ground state (8 atoms, 147 k-points, 9×9×9 k-mesh for the density and further k-points of its own for the field's response): 51 s on 16 vCPUs (AMD EPYC).", "pydefect, finite-size charge corrections, 10 runs: 2 to 4 s each on 4 vCPUs, summing to 28 s.", "Its runs, timed or not, include those on the perfect crystal, and the semilocal search for the defect's structures."]}}